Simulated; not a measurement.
{"material": "amorphous Si₅₆N₂₅C₁₉ at 2.555 g/cm³", "family": "covalent amorphous films", "design": {"base": "Si", "second": "C", "second_percent": 19, "third": "N", "third_percent": 25, "fourth": null, "fourth_percent": 0, "packing": 95}, "nominal_atomic_percent": {"C": 19.0, "N": 25.0, "Si": 56.0}, "method": "One cell of this glass, which learned potentials quenched from the melt and DFT then relaxed. One cell's values scatter about the glass's. Springs hindered gas molecules from forming while it was hot, and where there is Si they also hinder any O from bonding to C or H. The density is an input. So fast a quench leaves far more dangling bonds than a real film has, and the composition may really crystallise or unmix. VASP then calculated the cells in r²SCAN+rVV10 at one k-point, without spin. A cell counts as relaxed if no force is over 0.15 eV/Å. A learned potential proposes how the ions follow a strain or a field, and directions in which it slides are pinned. That can leave one cell's modulus a fifth too high. The moduli are Voigt's averages, an upper bound. Neighbours are counted within 0.4 Å of the sum of their covalent radii but not across four-membered rings, and their means are over the atoms other than hydrogen. The mean bond length averages each kind of bond's median, and leaves out bonds to hydrogen. The formation energy is from the elements' crystals and molecules, whose runs had their own cutoff and k-meshes, with no correction. The electrons' responses are plain r²SCAN's. The spectrum is of independent electrons on a finer mesh, with the empty bands raised by HSE06's shift. The index is at 633 nm, from ε∞ in a finite field, with that spectrum's dispersion. A defect's absorption can pull a cell's index below √ε∞.", "check_against_measurements": {"summary": "Against measurements on deposited films, at their measured densities, this method's mean error, and its root-mean-square error in a change, were: Young's modulus 15% high and 31% (9 cases, and 4 with no value); index 31% high and 76% (10 cases, and 7 with no value); dielectric constant κ 4% low and 23% (13 cases, and 1 with no value). Over amorphous materials of all sorts, they were 1% high and 2% for 50 bond lengths, and 1% high and 13% for 53 coordination numbers. The index did no better than predicting no change. No formation energy or thermal conductivity was compared.", "properties": {"Young's modulus": {"bar": "missed, with an error in a change of 31%, against a bar of 22% and 143% for predicting no change", "least_change_taken_as_resolved": "37%"}, "dielectric constant κ": {"bar": "missed, with an error in a change of 23%, against a bar of 15% and 40% for predicting no change", "least_change_taken_as_resolved": "27%"}, "mean bond length": {"bar": "missed, with an error in a change of 2.7% among films, against a bar of 2% and 22% for predicting no change", "least_change_taken_as_resolved": "4%"}, "mean coordination number": {"bar": "missed, with an error in a change of 13% (15% among films), against a bar of 10% and 69% for predicting no change", "least_change_taken_as_resolved": "17%"}}, "failed": {"refractive index": "an error in a change of 76%, against a bar of 3.5% and 18% for predicting no change"}}, "atoms_in_the_cell": {"C": 19, "N": 24, "Si": 55}, "density_g_per_cm3": 2.555, "youngs_modulus_gpa": 183.605, "mean_coordination": 3.714, "mean_bond_length_angstrom": 1.938, "formation_energy_ev_per_atom": -0.249, "pressure_gpa": -5.615, "static_dielectric_constant": 11.961, "refractive_index": 2.99, "bulk_modulus_gpa": 97.773, "shear_modulus_gpa": 77.339, "electronic_dielectric_constant": 7.69, "hse06_gap_between_levels_at_gamma_ev": 1.397, "failures": [], "structure_from_the_learned_potential": {"cubic_cell_side_angstrom": 11.108, "positions_angstrom": {"C": [[5.136, 10.775, 9.053], [10.305, 5.715, 2.649], [10.543, 10.208, 0.624], [7.258, 6.637, 2.135], [8.402, 3.692, 2.471], [6.511, 6.184, 7.362], [7.531, 11.078, 10.731], [7.291, 1.299, 7.592], [9.819, 2.057, 0.271], [1.406, 0.127, 5.24], [9.966, 3.194, 8.459], [6.469, 5.602, 10.163], [1.752, 4.232, 9.525], [5.779, 8.532, 0.34], [8.378, 8.198, 10.809], [4.842, 2.924, 9.318], [4.564, 1.103, 0.835], [8.913, 7.894, 4.722], [7.624, 9.191, 7.763]], "N": [[4.426, 4.194, 0.827], [1.804, 5.593, 1.259], [7.241, 0.941, 2.375], [8.227, 9.494, 2.304], [10.909, 7.053, 0.112], [5.635, 3.485, 6.25], [5.43, 2.949, 3.256], [1.184, 10.857, 8.262], [6.77, 2.733, 0.34], [5.904, 5.342, 4.572], [4.988, 7.889, 8.598], [0.017, 8.152, 2.763], [9.919, 10.873, 3.69], [7.852, 1.97, 4.639], [9.884, 1.493, 6.205], [10.295, 8.758, 9.044], [10.467, 3.707, 4.621], [9.699, 0.315, 8.942], [8.345, 4.192, 6.199], [10.184, 9.989, 6.486], [4.272, 6.66, 2.457], [7.545, 10.344, 5.073], [11.007, 5.117, 7.028], [6.121, 8.169, 3.856]], "Si": [[4.279, 2.767, 1.89], [9.698, 5.753, 10.844], [5.167, 6.108, 8.729], [1.031, 0.262, 0.728], [3.271, 10.866, 1.582], [2.665, 9.155, 10.942], [7.118, 2.522, 3.169], [7.883, 5.954, 8.759], [0.362, 2.496, 1.407], [10.24, 3.868, 2.94], [4.228, 7.875, 1.105], [9.416, 0.396, 10.698], [4.216, 1.149, 10.005], [6.971, 0.874, 5.722], [2.076, 0.437, 6.902], [7.409, 9.466, 0.551], [4.791, 0.158, 5.141], [8.388, 3.132, 0.736], [8.617, 5.465, 1.89], [6.994, 10.877, 8.756], [6.959, 7.018, 0.275], [5.578, 2.352, 7.621], [10.668, 10.186, 8.159], [6.471, 1.056, 0.761], [0.412, 6.707, 1.667], [6.712, 4.883, 6.096], [5.687, 3.913, 10.697], [10.211, 9.629, 2.415], [9.361, 4.693, 7.522], [9.245, 1.59, 7.839], [9.934, 3.534, 10.219], [3.409, 4.099, 8.69], [8.168, 10.954, 3.396], [2.462, 3.972, 4.834], [8.695, 9.225, 6.024], [10.38, 7.015, 4.073], [4.334, 0.335, 7.424], [10.258, 8.568, 10.772], [5.753, 6.54, 3.329], [3.561, 5.705, 1.118], [2.244, 2.553, 2.994], [2.377, 2.885, 6.878], [0.662, 3.848, 8.072], [5.864, 9.227, 5.166], [2.01, 0.109, 9.783], [8.608, 8.158, 8.953], [9.167, 2.873, 5.383], [0.272, 5.117, 5.332], [4.747, 9.084, 9.848], [4.882, 3.903, 4.674], [1.145, 4.359, 0.1], [10.698, 0.118, 5.313], [6.175, 8.054, 7.283], [7.76, 8.046, 3.301], [2.685, 0.473, 3.977]]}}, "structure_relaxed_by_dft": {"cubic_cell_side_angstrom": 11.108, "positions_angstrom": {"C": [[5.136, 10.782, 9.037], [10.268, 5.756, 2.691], [10.49, 10.118, 0.614], [7.226, 6.656, 2.152], [8.397, 3.702, 2.476], [6.483, 6.18, 7.365], [7.553, 11.098, 10.724], [7.298, 1.302, 7.593], [9.974, 2.01, 0.342], [1.403, 0.073, 5.217], [9.975, 3.185, 8.483], [6.462, 5.609, 10.149], [1.768, 4.207, 9.504], [5.763, 8.539, 0.321], [8.337, 8.192, 10.786], [4.865, 2.929, 9.316], [4.598, 1.132, 0.831], [8.899, 7.917, 4.721], [7.6, 9.207, 7.755]], "N": [[4.419, 4.197, 0.818], [1.784, 5.608, 1.25], [7.241, 0.957, 2.377], [8.212, 9.504, 2.293], [10.824, 6.987, 0.126], [5.622, 3.468, 6.243], [5.408, 2.939, 3.26], [1.198, 10.883, 8.229], [6.826, 2.753, 0.324], [5.884, 5.335, 4.582], [4.963, 7.876, 8.6], [0.013, 8.166, 2.782], [9.903, 10.876, 3.684], [7.867, 1.969, 4.637], [9.901, 1.501, 6.202], [10.278, 8.75, 9.038], [10.467, 3.742, 4.636], [9.707, 0.313, 8.954], [8.329, 4.175, 6.213], [10.166, 10.004, 6.496], [4.26, 6.653, 2.486], [7.528, 10.352, 5.083], [10.98, 5.116, 7.038], [6.098, 8.2, 3.87]], "Si": [[4.278, 2.767, 1.874], [9.531, 5.739, 10.847], [5.152, 6.093, 8.717], [1.152, 10.804, 0.555], [3.417, 10.844, 1.621], [2.737, 9.197, 11.09], [7.118, 2.537, 3.173], [7.882, 5.949, 8.758], [0.374, 2.65, 1.435], [10.237, 3.929, 2.957], [4.259, 7.828, 1.122], [9.455, 0.375, 10.721], [4.277, 1.183, 10.009], [6.986, 0.891, 5.73], [2.093, 0.488, 6.854], [7.401, 9.479, 0.533], [4.811, 0.189, 5.094], [8.461, 3.123, 0.743], [8.595, 5.495, 1.922], [7.016, 10.872, 8.748], [6.955, 7.014, 0.273], [5.586, 2.349, 7.62], [10.661, 10.185, 8.16], [6.512, 1.083, 0.757], [0.367, 6.709, 1.682], [6.702, 4.88, 6.101], [5.718, 3.925, 10.697], [10.172, 9.61, 2.434], [9.343, 4.684, 7.541], [9.248, 1.594, 7.843], [9.99, 3.538, 10.259], [3.432, 4.101, 8.682], [8.156, 10.97, 3.4], [2.447, 3.975, 4.802], [8.685, 9.226, 6.026], [10.382, 7.037, 4.092], [4.35, 0.333, 7.39], [10.199, 8.501, 10.761], [5.745, 6.561, 3.365], [3.546, 5.692, 1.154], [2.23, 2.499, 2.977], [2.34, 2.883, 6.859], [0.653, 3.853, 8.057], [5.865, 9.259, 5.187], [2.018, 0.276, 9.674], [8.576, 8.163, 8.929], [9.176, 2.883, 5.385], [0.268, 5.152, 5.348], [4.758, 9.092, 9.819], [4.865, 3.901, 4.674], [1.151, 4.38, 0.074], [10.694, 0.113, 5.307], [6.15, 8.045, 7.272], [7.739, 8.058, 3.305], [2.673, 0.46, 3.979]]}}, "run_times": ["melt and quenches on learned NEPs in LAMMPS, and an anneal on PET-MAD-S 1.6, 6 runs (98 to 102 atoms): 4,463 to 6,214 s each on 4 vCPUs (AMD EPYC).", "r²SCAN+rVV10 relaxation in VASP, 6 runs (98 to 102 atoms): 349 to 923 s each on 16 vCPUs (AMD EPYC, Intel Xeon).", "r²SCAN response to a field in VASP, 4 runs (98 to 102 atoms): 1,440 to 2,476 s each on 16 vCPUs (AMD EPYC, Intel Xeon).", "r²SCAN+rVV10 force constants in VASP, 4 runs (98 to 102 atoms): 389 to 1,242 s each on 16 vCPUs (AMD EPYC, Intel Xeon).", "r²SCAN+rVV10 elastic constants in VASP, 6 runs (98 to 102 atoms): 606 to 2,170 s each on 16 vCPUs (AMD EPYC, Intel Xeon).", "HSE06 levels in VASP, 4 runs (98 to 102 atoms): 83 to 123 s each on 16 vCPUs (AMD EPYC, Intel Xeon).", "r²SCAN optical spectrum in VASP, 4 runs (98 to 102 atoms): 357 to 694 s each on 16 vCPUs (AMD EPYC, Intel Xeon).", "r²SCAN response to a field in VASP (again, by damped steps, as the Born charges had missed their sum rule) (98 atoms): 3,071 s on 16 vCPUs (AMD EPYC)."]}